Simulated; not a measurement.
{"material": "amorphous In₂O₃", "defect": "interstitial F", "method": "These results are calculated by density functional theory, in the hybrid HSE06 unless a key names another functional. The film is modelled by 6 periodic cells, with no surface, which were chosen from 8 for a low energy and a wide gap. First the learned potential PET-MAD-S 1.6 quenched them from the melt at about 60 K/ps, with springs to keep hot anions from pairing. r²SCAN then aged each by keeping whichever of over 100 local disturbances lowered it, and r²SCAN+rVV10 relaxed it to zero stress. Plain r²SCAN then relaxed its atoms once more. Each site is a random hollow of a cell. The film only relaxes about the defect, and isn't melted or annealed with it, so an impurity that was there during growth may be bonded otherwise. The search can move the defect by a bond or more, and to another place at each charge. Our plane-wave PAW DFT code relaxed each charge at fixed volume and spin, first in r²SCAN (500 eV) from distorted starts and from the neighbouring charges' structures, and then in HSE06 (450 eV) from the best of those, at the k-point (¼, ¼, ¼), with Γ too for the band edges. Spin–orbit coupling and zero-point motion are left out. Charged cells have Kumagai and Oba's correction, and vertical levels that of Gake et al., both in our own code, with the film's dielectric constants from perturbation theory in r²SCAN, at Γ in one to three of its cells.", "known_error": "In our tests, mostly on vacancies, H and main-group guests in oxides and nitrides, a site's thermodynamic level in HSE06 moved by 0.05 eV in VASP at the same structures (root mean square), by 0.2 in a cell four times as large, and by 0.2 with 60% more starts, which moved a mean of six sites by 0.1. Most hardly moved, and a few by 1 eV or more. Those starts moved HSE06's vertical levels by 0.4 eV, and formation energies in both HSE06 and r²SCAN by 0.2, apart from two sites in Si₃N₄. Where we compared them, HSE06's gaps of such cells lay from about 1.5 eV under measured ones (SiO₂ and AlN) to about 1 over (Nb₂O₅), so whether a level near an edge is in a real film's gap isn't settled.", "check_against_measurements": "In HSE06, eleven vertical levels in amorphous oxides were 0.9 eV from measured absorption, photoemission and detrapping energies (root mean square), which misses our bar of 0.6, though an absorption also has the attraction that these leave out. The error in a change was 1.2 eV, against 2.1 for predicting none. HSE06's thermodynamic levels in two silicate glasses failed against redox potentials in melts: under 80% of pairs were in order, and changes were worse than predicting none. A melt compensates each charge and these cells don't, and the errors follow the defect's charge, by about 1 eV for each unit.", "definitions": "A level is the Fermi level at which two relaxed charges are equal in energy, whatever barrier lies between them. A vertical level keeps the atoms of its first charge, and has no attraction between electron and hole. Each method's edges are its own highest filled and lowest empty levels of the same cell with nothing added. They can be tail states, and they and the film's own traps can lie on the miscoordinated atoms that a fast quench leaves. U is the level at which a charge gains an electron less that at which it loses one. It is given only at sites where every carrier is on or beside the defect, so its mean needn't be the difference of the mean levels. A carrier counts as spread if under about half of it lies in a sphere of 15 atoms' volume. So small a cell can't hold a shallow, hydrogen-like state. A state with no unpaired electron is spin-restricted. Each method has its own state of each charge, which is the lowest that it found, except that one with a spread carrier has to be 0.7 eV lower to count, and one with a carrier trapped elsewhere 0.5 eV. Charges that weren't tried can be lower, as the film itself can trap further carriers. A bond is any contact within 0.45 Å of the covalent radii's sum that no third atom bridges at over 80°. Formation energies have the Fermi level at the method's own valence edge, and exchange atoms with F₂ molecules. They leave out what the glass itself gained, where undoing the defect shows a gain. An atom's spin or share is that in its Voronoi cell.", "charges_tried": ["0", "−1"], "site": "6 of 6", "place_angstrom": [3.42, 6.47, 4.44], "the_host_cells_atoms_by_number_of_bonds_in_r2scan": {"In": {"4": 2, "5": 14, "6": 26}, "O": {"3": 18, "4": 45}}, "structure_before_relaxing_made_from_the_r2scan_host": {"lattice_angstrom": [[11.259, -0.035, -0.654], [-0.027, 11.028, 0.091], [-0.638, 0.089, 11.024]], "positions_angstrom": {"In1": [0.72, 10.88, 9.2], "In2": [7.15, 8.45, 10.65], "In3": [4.49, 6.58, 10.65], "In4": [0.12, 1.04, 3.7], "In5": [6.17, 4.48, 4.5], "In6": [6.63, -0.08, 4.91], "In7": [7.61, 6.42, 7.94], "In8": [10.41, 7.83, 2.29], "In9": [1.18, 4.99, 9.66], "In10": [8.27, 10.17, 2.39], "In11": [10.81, 8.02, 9.07], "In12": [3.63, 9.6, 10.62], "In13": [7.71, 7.74, 4.87], "In14": [8.23, 2.53, 2.06], "In15": [1.79, 7.67, 4.61], "In16": [1.99, 6.27, 1.59], "In17": [2.97, 4.67, 5.1], "In18": [6.49, 0.82, 10.46], "In19": [0.87, 2.53, 6.79], "In20": [9.32, 2.75, 8.66], "In21": [5.06, 8.12, 2.64], "In22": [4.71, 7.29, 5.83], "In23": [-0.7, 5.95, 6.53], "In24": [1.87, 10.05, 2.02], "In25": [1.62, 2.41, 0.79], "In26": [3.01, 10.61, 6.04], "In27": [4.08, 4.63, 8.11], "In28": [4.63, 3.55, 1.15], "In29": [5.5, 9.62, 8.06], "In30": [9.04, 2.07, 5.19], "In31": [2.17, 7.76, 7.84], "In32": [10.31, 10.77, -0.1], "In33": [6.56, 4.09, 10.12], "In34": [7.63, 5.96, 1.83], "In35": [10.71, 9.65, 5.24], "In36": [3.25, 1.99, 3.69], "In37": [8.71, 10.1, 7.73], "In38": [10.16, 5.12, -0.29], "In39": [6.27, 1.98, 7.12], "In40": [0.11, 4.35, 3.65], "In41": [3.28, 1.84, 8.97], "In42": [5.28, 0.47, 1.94], "O43": [10.8, 5.76, 1.65], "O44": [1.98, 3.65, 8.28], "O45": [2.46, 2.71, 5.44], "O46": [6.4, 7.57, 1.16], "O47": [0.03, 9.66, 11.04], "O48": [4.36, 3.42, 9.99], "O49": [8.71, 8.06, 8.79], "O50": [2.01, 0.73, 7.52], "O51": [0.33, 6.61, 8.25], "O52": [1.97, 5.71, 3.6], "O53": [1.72, 1.25, 10.27], "O54": [8.78, 3.69, 0.42], "O55": [10.75, 9.52, 7.48], "O56": [9.86, 0.67, 8.89], "O57": [3.73, 7.26, 1.06], "O58": [8.85, 0.79, 0.81], "O59": [7.88, 0.71, 6.55], "O60": [6.47, 7.98, 6.83], "O61": [3.58, 1.78, 1.6], "O62": [7.17, 2.28, 9.05], "O63": [5.83, 5.66, 8.89], "O64": [2.01, 9.12, 9.42], "O65": [6.0, 6.63, 4.13], "O66": [10.35, 10.03, 3.13], "O67": [0.6, 0.63, 1.64], "O68": [1.29, 2.82, 2.88], "O69": [7.2, 10.22, 9.25], "O70": [0.07, 6.41, 10.91], "O71": [4.99, 0.82, 3.92], "O72": [8.54, 7.45, 2.99], "O73": [7.96, 0.91, 3.56], "O74": [4.39, 3.87, 3.46], "O75": [1.46, 9.16, 6.14], "O76": [-1.11, 3.02, 7.43], "O77": [10.92, 0.86, 5.14], "O78": [4.58, 0.19, 9.49], "O79": [11.7, 4.45, 5.03], "O80": [3.84, 8.84, 7.1], "O81": [8.66, 9.43, 5.66], "O82": [3.89, 9.91, 1.58], "O83": [-0.4, 3.61, 10.58], "O84": [6.63, 9.36, 3.66], "O85": [3.76, 8.4, 4.26], "O86": [5.19, 0.07, 6.49], "O87": [10.0, 2.68, 3.29], "O88": [10.95, 7.44, 4.43], "O89": [6.58, 10.27, 0.96], "O90": [7.65, 4.31, 3.07], "O91": [8.5, 6.41, -0.04], "O92": [9.36, 9.09, 0.81], "O93": [2.63, 6.5, 6.2], "O94": [7.21, 3.11, 5.65], "O95": [1.22, 8.18, 2.58], "O96": [2.67, 4.4, 0.62], "O97": [8.54, 6.17, 6.06], "O98": [4.43, 2.69, 7.41], "O99": [2.13, 0.1, 3.97], "O100": [5.13, 8.39, 9.74], "O101": [6.36, 2.08, 1.05], "O102": [3.0, 6.17, 9.16], "O103": [8.54, 4.75, 8.85], "O104": [4.83, 5.14, 6.11], "O105": [6.05, 4.98, 0.72], "F106": [3.42, 6.47, 4.44]}}, "gap_in_hse06_ev": 1.91, "gap_in_r2scan_ev": 0.88, "levels": [{"charges": "0/−1", "above_valence_edge_in_hse06_ev": 0.83, "below_conduction_edge_in_hse06_ev": 1.09, "above_valence_edge_in_r2scan_ev": 0.04, "notes_on_hse06": ["Here the spin changes on the atoms beside the F, and hardly on the F itself."]}], "vertical_levels": [{"from_charge": "0", "to_charge": "−1", "above_valence_edge_in_hse06_ev": 2.41, "below_conduction_edge_in_hse06_ev": -0.49, "notes_on_hse06": ["Here it lies within the conduction band."]}], "states_in_hse06": [{"charge": "0", "unpaired_electrons": 1, "carriers": "on or beside the defect", "lowest_of_the_charges_tried_at_fermi_levels": "below 0.83 eV", "formation_energy_in_hse06_ev": -0.99, "formation_energy_in_r2scan_ev": -1.34, "bonds_of_the_added_F": "In at 2.14, In at 2.15 Å", "atoms_with_most_spin": [{"atom": "O57", "spin": 0.88, "from_the_added_atom_angstrom": 2.3, "bonds": "In at 2.21, In at 2.29, In at 2.32 Å"}], "other_minima": [{"uncorrected_energy_over_this_in_hse06_ev": -0.21, "unpaired_electrons": 1, "carriers": "some trapped elsewhere in the film"}], "unpaired_electrons_tried_in_either_method": [1], "starts": {"HSE06": 2, "r²SCAN": 14}, "largest_force_ev_per_angstrom": 0.012, "relaxed_positions_of_atoms_that_moved_over_0.15_angstrom": {"In2": [7.02, 8.56, 10.83], "In21": [5.16, 8.19, 2.85], "O46": [6.21, 7.55, 1.2], "O52": [1.81, 5.68, 3.63], "O54": [8.69, 3.8, 0.46], "O57": [3.35, 7.45, 0.3], "O65": [6.04, 6.68, 4.28], "O79": [11.52, 4.41, 5.05], "O85": [3.81, 8.54, 4.4], "F106": [3.93, 6.51, 2.35]}}, {"charge": "−1", "unpaired_electrons": 0, "lowest_of_the_charges_tried_at_fermi_levels": "above 0.83 eV", "formation_energy_in_hse06_ev": -0.17, "formation_energy_in_r2scan_ev": -1.3, "correction_included_in_hse06_ev": 0.02, "bonds_of_the_added_F": "In at 2.13, In at 2.18 Å", "unpaired_electrons_tried_in_either_method": [0], "starts": {"HSE06": 1, "r²SCAN": 10}, "largest_force_ev_per_angstrom": 0.026, "relaxed_positions_of_atoms_that_moved_over_0.15_angstrom": {"In2": [6.99, 8.55, 10.86], "In12": [3.43, 9.41, 10.59], "In16": [2.18, 6.33, 1.54], "In17": [3.02, 4.77, 4.83], "In21": [5.15, 8.14, 2.82], "O43": [10.38, 5.73, 1.73], "O45": [2.45, 2.88, 5.38], "O46": [6.27, 7.49, 1.25], "O49": [8.88, 8.08, 8.74], "O52": [1.7, 5.7, 3.51], "O57": [3.5, 7.43, 0.39], "O64": [1.87, 9.13, 9.27], "O65": [6.09, 6.68, 4.33], "O76": [-1.1, 2.86, 7.49], "O78": [4.52, 0.09, 9.59], "O79": [11.47, 4.41, 5.02], "O85": [3.82, 8.57, 4.4], "O91": [8.38, 6.49, -0.18], "O102": [3.02, 6.09, 9.01], "F106": [4.01, 6.34, 2.74]}}]}